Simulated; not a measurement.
{"formula": "MgSe", "space_group": "P6_3/m", "property": "phonon spectrum", "method": {"name": "harmonic phonons by finite displacements in r²SCAN+rVV10", "program": "The DFT code for the forces and phonopy 4.13 for the interpolation, with our own scripts for the force constants and sums", "known_error": "In our tests of r²SCAN on insulators without moments, the highest optical frequency at Γ, without any longitudinal shift, was typically 1.3% from the measured one (91 crystals) and the entropy at 298 K 1.2% (62), with nine in ten within about 6 and 4%, but one soft polar mode was 30% too low."}, "notes": ["The force constants are from frozen waves at 4 distinct wavevectors, on a superlattice that is at least 8 Å across.", "The LO–TO splitting is from Born charges and ε∞ found by perturbation theory with r²SCAN.", "The optical frequencies at Γ are without the shift of the longitudinal modes.", "On a superlattice under 10 Å across the displacements may be off by 5% or more, since it has few of the long waves on which they rest.", "The sums over the modes are given whether or not the crystal survives to each temperature, and leave out anharmonicity and thermal expansion.", "An instability between the calculated wavevectors could be missed, as could a weak one to a uniform strain.", "The Debye temperature is that of a Debye spectrum with the same mean frequency, and can lie far from the usual one, which rests on the sound waves.", "The dispersion's lines are in the reciprocal axes of the conventional cell, and run from Γ up to the wave that doubles the primitive cell. A point with * is interpolated, which is least sure for the lowest branches, and can make a real mode imaginary. At ζ = 0 the longitudinal modes have their shift for that direction. On a superlattice under 10 Å across, a low mode with * can be off by half or more, as one was in our test of HfVGe.", "The remaining notes are on the crystal's structure and ground state.", "The gap in r²SCAN+rVV10 is typically 20 to 30% too narrow, by our tests."], "structure": {"cell": {"a": 10.06, "c": 4.294}, "sites": [["Mg", "6h", 0.0701, 0.417, 0.25], ["Se", "6h", 0.0892, 0.6856, 0.25]], "relaxed_in": "r²SCAN+rVV10", "starting_structure": "a calculated one from the Alexandria database"}, "values": {"has_imaginary_modes": false, "highest_frequency_cm-1": 359, "optical_frequencies_at_gamma_cm-1": [45, 46, 46, 65, 65, 85, 86, 86, 90, 106, 106, 122, 145, 174, 174, 211, 211, 213, 269, 273, 273, 276, 276, 277, 278, 281, 281, 304, 309, 309, 318, 353, 353], "highest_longitudinal_frequency_at_gamma_cm-1": 355, "frequencies_at_zone_boundary_cm-1": {"M": [23, 28, 37, 39, 45, 51, 62, 69, 85, 87, 88, 88, 89, 97, 130, 141, 168, 184, 211, 211, 212, 270, 273, 274, 276, 277, 278, 280, 282, 291, 306, 315, 317, 349, 349, 359], "L": [52, 52, 58, 58, 75, 75, 80, 80, 89, 89, 119, 119, 141, 141, 171, 171, 175, 175, 220, 220, 222, 222, 222, 222, 285, 285, 286, 286, 304, 304, 315, 315, 327, 327, 332, 332], "A": [55, 55, 55, 55, 83, 83, 83, 83, 85, 85, 121, 121, 133, 133, 174, 174, 174, 174, 221, 221, 221, 221, 221, 221, 286, 286, 286, 286, 302, 302, 312, 312, 331, 331, 331, 331]}, "dispersion_cm-1": {"(ζ, 0, 0)": {"ζ = 0": [0, 0, 0, 45, 46, 46, 65, 65, 85, 86, 86, 90, 106, 107, 122, 145, 175, 175, 211, 211, 213, 269, 273, 273, 276, 277, 278, 281, 281, 290, 304, 309, 318, 353, 353, 355], "ζ = 1/4*": [17, 19, 35, 39, 43, 46, 66, 70, 78, 85, 86, 90, 98, 104, 133, 137, 172, 180, 211, 211, 212, 270, 273, 273, 276, 277, 278, 281, 282, 290, 306, 307, 321, 351, 352, 357], "ζ = 1/2": [23, 28, 37, 39, 45, 51, 62, 69, 85, 87, 88, 88, 89, 97, 130, 141, 168, 184, 211, 211, 212, 270, 273, 274, 276, 277, 278, 280, 282, 291, 306, 315, 317, 349, 349, 359]}, "(ζ, ζ, 0)": {"ζ = 0": [0, 0, 0, 45, 46, 46, 65, 65, 85, 86, 86, 90, 106, 107, 122, 145, 175, 175, 211, 211, 213, 269, 273, 273, 276, 277, 278, 281, 281, 290, 304, 309, 318, 353, 353, 355], "ζ = 1/3*": [31, 31, 33, 33, 44, 47, 70, 80, 82, 82, 85, 89, 89, 110, 110, 156, 156, 186, 211, 211, 211, 273, 273, 273, 275, 275, 279, 279, 282, 291, 312, 316, 316, 349, 352, 352], "ζ = 1/2": [23, 28, 37, 39, 45, 51, 62, 69, 85, 87, 88, 88, 89, 97, 130, 141, 168, 184, 211, 211, 212, 270, 273, 274, 276, 277, 278, 280, 282, 291, 306, 315, 317, 349, 349, 359]}, "(0, 0, ζ)": {"ζ = 0": [0, 0, 0, 45, 46, 46, 65, 65, 85, 86, 86, 90, 106, 106, 122, 145, 175, 175, 211, 211, 213, 269, 273, 273, 276, 276, 277, 281, 281, 304, 309, 309, 318, 346, 353, 353], "ζ = 1/4*": [36, 36, 52, 52, 64, 77, 77, 81, 89, 89, 91, 119, 124, 139, 141, 141, 175, 175, 206, 206, 209, 249, 250, 250, 284, 284, 285, 289, 289, 300, 315, 317, 317, 335, 343, 343], "ζ = 1/2": [55, 55, 55, 55, 83, 83, 83, 83, 85, 85, 121, 121, 133, 133, 174, 174, 174, 174, 221, 221, 221, 221, 221, 221, 286, 286, 286, 286, 302, 302, 312, 312, 331, 331, 331, 331]}}, "density_of_states": {"bin_width_cm-1": 20, "percent_of_modes": [0, 3, 9, 8, 9, 5, 6, 3, 6, 1, 8, 3, 3, 5, 12, 9, 6, 4]}, "mean_frequency_cm-1": 189, "mean_frequency_by_element_cm-1": {"Mg": 248, "Se": 130}, "debye_temperature_of_the_mean_frequency_K": 363, "widest_gap_cm-1": 20, "branch_groups": [{"branches": 18, "range_cm-1": [0, 186], "kinetic_energy_percent": {"Se": 82, "Mg": 18}}, {"branches": 18, "range_cm-1": [206, 359], "kinetic_energy_percent": {"Mg": 82, "Se": 18}}], "zero_point_energy_meV_per_atom": 35.2, "vibrational_free_energy_meV_per_atom": {"50 K": 34, "100 K": 30, "200 K": 10, "298 K": -19, "600 K": -152, "1000 K": -388}, "vibrational_entropy_J_per_K_mol_atoms": {"50 K": 4.9, "100 K": 12.2, "200 K": 24.6, "298 K": 33.4, "600 K": 50.0, "1000 K": 62.6}, "isochoric_heat_capacity_J_per_K_mol_atoms": {"50 K": 7.4, "100 K": 14.3, "200 K": 20.8, "298 K": 22.9, "600 K": 24.4, "1000 K": 24.7}, "isochoric_specific_heat_at_298_K_J_per_g_K": 0.443, "mean_on_site_force_constant_N_per_m": {"Mg": 99, "Se": 109}, "rms_displacement_along_one_axis_at_298_K_Å": {"Mg": 0.14, "Se": 0.138}, "rms_displacement_along_one_axis_at_0_K_Å": {"Mg": 0.062, "Se": 0.05}, "rms_displacement_by_axis_at_298_K_Å": {"Mg": {"c": 0.133, "perpendicular to c": 0.143}, "Se": {"c": 0.126, "perpendicular to c": 0.144}}}, "measured": ["Measured on MgSe (rock salt, Fm-3m): heat capacity 47.98 J/(mol K) (298 K).", "Measured on MgSe (rock salt, Fm-3m): heat capacity 23.99 J/(K·mol of atoms) (298 K).", "Measured on MgSe (rock salt, Fm-3m): heat capacity 47.98 J/(mol K), or 23.99 J/(K·mol of atoms) (298 K).", "Measured on MgSe (phase not stated): standard entropy 62.8 J/(mol K), or 31.4 J/(K·mol of atoms) (298 K).", "Measured on MgSe (phase not stated): standard entropy 62.8 J/(mol K) (298 K)."], "ground_state": {"method": "r²SCAN+rVV10", "program": "dft", "energy_above_hull_meV_per_atom": 120, "magnetic_order": "none"}, "notes_on_the_results": {"notes": ["The zone's boundary is listed only where a wave doubles the cell. The softest mode there has 79% of its kinetic energy on Se and 21% on Mg, and moves the atoms mostly perpendicular to c.", "The remaining notes are on the crystal's structure and ground state.", "The crystal lies 120 meV per atom above another structure of this formula, a measured one (COD 9008673) in space group Fm-3m."]}, "run_times": {"this_property": ["r²SCAN+rVV10 single point (12 atoms, 96 k-points): 24 s on 4 vCPUs (Intel Xeon).", "r²SCAN+rVV10 single point, 34 runs: from 7 s (12 atoms, 96 k-points) to 52 s (24 atoms, 48 k-points) on 16 vCPUs, summing to 13 min.", "r²SCAN DFPT permittivity and Born charges with their ground state (12 atoms, 54 k-points, further k-points of its own for the field's response): 23 s on 16 vCPUs (Intel Xeon).", "phonopy, phonon spectrum and thermal properties from given force constants (12 atoms): 4 s on 4 vCPUs (Intel Xeon).", "phonopy, phonon density of states from given force constants (12 atoms): 2 s on 4 vCPUs (Intel Xeon).", "phonopy, phonon dispersion from given force constants (12 atoms): 2 s on 4 vCPUs (Intel Xeon).", "Together these used 3.5 vCPU-hours."]}}